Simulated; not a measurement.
{"formula": "Pb2Ti3O8", "space_group": "C2/m", "property": "point defect", "of": {"defect": "N on O's site", "site": ["O", "4i", 0.0874, 0, 0.3974]}, "method": {"name": "HSE06 supercell at one k-point, with the atoms held where r²SCAN+rVV10 left them after a search in PBEsol, and corrected for its size", "program": "VASP 6.6.1, with our DFT code for the band gap and the permittivities, and pydefect 0.10.1 for the correction", "known_error": "Only two deep acceptors' levels were checked, which were 0.06 and 0.13 eV deeper than measured."}, "notes": ["Only the nearest neighbours are listed, so longer bonds may be left out.", "In such a compound of Pb and Ti, HSE06's gap may be too wide as well as too narrow, and the levels' depths err with it.", "The remaining notes are on the crystal's structure and ground state.", "The gap in r²SCAN+rVV10 is typically 20 to 30% too narrow, by our tests."], "caution": "Some of these results are doubtful; see the notes after them.", "values": {"host_band_gap_eV": 2.81, "stable_charges": null, "transition_levels": [{"charges": "+1/-1", "above_valence_band_eV": null, "below_conduction_band_eV": null}]}, "structure": {"cell": {"a": 12.214, "b": 5.999, "c": 5.133, "beta": 109.71}, "sites": [["Pb", "4i", 0.2933, 0, 0.8368], ["Ti", "2a", 0, 0, 0], ["Ti", "4h", 0, 0.2591, 0.5], ["O", "4i", 0.0874, 0, 0.3974], ["O", "4i", 0.4022, 0, 0.5365], ["O", "8j", 0.0905, 0.2273, 0.8908]], "relaxed_in": "r²SCAN+rVV10", "starting_structure": "a calculated one, made by putting other elements into a structure from the Materials Project or the Crystallography Open Database and relaxing it with the learned potential PET-OMat"}, "ground_state": {"method": "r²SCAN+rVV10", "program": "our DFT code", "energy_above_hull_meV_per_atom": 39, "magnetic_order": "none"}, "notes_on_the_results": {"notes": ["Charges from +1 to −1 were calculated, in a supercell of 65 atoms whose images lie 9.7 Å apart. There, at one mean-value k-point, away from Γ, VASP relaxed eleven defect structures with PBEsol, and then, with r²SCAN+rVV10, the best at each charge that the defect held. A relaxation stops, often at its first step in the second functional, once it is predicted to gain under 4 meV more in the first or 8 meV in the second, and that gain is counted. One that runs out of steps may have up to 50 meV left. The size correction (after Kumagai and Oba) uses a static permittivity of 27 to 83 by axis. Of three sites it is on the one that is lowest at a charge of −1, by 0.04 and 0.23 eV in PBEsol. Its other charges were started only there, and on another site its levels may differ.", "VASP then ran HSE06 on two of the defect's structures and on the perfect cell, with the atoms held. Those are the states that were stable in r²SCAN or might become so, and the hybrid hasn't tested any other charge. The valence-band top is the perfect cell's highest level, moved by r²SCAN's step from its k-point to the true top, and the gap of 2.8 eV is HSE06's by our DFT code. These values leave out spin–orbit coupling, which narrows the ground state's gap by 0.06 eV.", "As the Fermi level rises through the gap, the defect's charge seems to go from +1 to −1. (+1/−1) isn't settled: at a charge of 0, the search for a trapped hole found only one that has at most a quarter of its orbital on any one atom, and whose depth this method can't give. Whatever that state's energy, the charges +1 and −1 cross 0.49 eV above the valence-band top and 2.33 eV below the conduction-band bottom, so the acceptor level is at least that deep. The charge of +1 may not be stable at all, since the state at a charge of 0 may lie lower.", "Counting from the valence-band top, the study from r²SCAN+rVV10's energies, in the same gap, has (+1/−1) unsettled at 0.43 eV.", "At a charge of −1, it has 3 Ti at 1.92 to 1.99 Å, where O had 3 Ti at 1.96 to 2.05 Å. At a charge of +1, it has 3 Ti at 1.97 to 2.22 Å and 1 Pb at 2.20 Å, where O had 3 Ti at 1.96 to 2.05 Å, and lies 0.4 Å off the site."]}, "run_times": {"this_property": ["Our DFT code, r²SCAN single point, 2 runs (13 atoms): 8 s (60 k-points) and 14 s (240 k-points) on 4 vCPUs (Intel Xeon 6975P-C).", "Our DFT code, r²SCAN single point with band energies, 3 runs (13 atoms): from 10 s (60 k-points, bands at 10 k-points) to 32 s (60 k-points, bands at 116 k-points) on 4 vCPUs, summing to 56 s.", "Our DFT code, HSE06 single point (13 atoms, 60 k-points): 39 s on 16 vCPUs (AMD EPYC).", "Our DFT code, r²SCAN DFPT Γ-point phonons, permittivity and Born charges with their ground state (13 atoms, 84 k-points, further k-points of its own for the field's response): 1.9 min on 4 vCPUs (Intel Xeon Platinum 8488C).", "pydefect, finite-size charge corrections, 19 runs: 2 to 3 s each on 4 vCPUs (AMD EPYC), summing to 39 s.", "Its runs, timed or not, include those on the perfect crystal, and the semilocal search for the defect's structures."]}}